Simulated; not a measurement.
{"formula": "La2Mn2C3", "space_group": "C2/m", "property": "electric field gradients and quadrupole couplings", "method": {"name": "r²SCAN", "program": "dft", "known_error": "In our tests on 74 crystals, none a known magnet or with a U, 83 quadrupole couplings lay typically 10% from the measured ones, but small ones can be far off, and in four salts with nearly degenerate d orbitals Fe's Mössbauer splittings were mostly 1.6 to 3 times too large."}, "notes": ["The gradients are for atoms at rest. Vzz is the tensor's principal value of largest size. A coupling is the size of eQVzz/h, for the isotope's tabulated quadrupole moment Q (Stone, IAEA, INDC(NDS)-0833, 2021). A site's number counts its element's sites in the structure's order.", "The gradients are those of the magnetic state, whose order, uneven filling of the orbitals or slight distortion can give a site a gradient or an asymmetry that the structure's symmetry forbids. Where it makes a site's atoms differ, the largest is given. An NQR line leaves out the hyperfine field of that order, which would split it.", "The remaining notes are on the crystal's structure and ground state.", "r²SCAN can give a metal moments that are too large, or that the real one lacks, and can choose the wrong order."], "caution": "Some of these results are doubtful; see the notes after them.", "structure": {"cell": {"a": 11.596, "b": 3.527, "c": 6.593, "beta": 130.59}, "sites": [["La", "4i", 0.431, 0, 0.1924], ["Mn", "4i", 0.1993, 0, 0.3193], ["C", "2a", 0, 0, 0], ["C", "4i", 0.2062, 0, 0.6313]], "relaxed_in": "r²SCAN", "starting_structure": "a guess, made by putting other elements into a known structure and scaling its cell"}, "values": {"sites": {"La": {"Vzz_1e21_V_per_m2": 10.2, "asymmetry": 0.72, "isotope": "139La", "quadrupole_coupling_size_MHz": 51.0, "highest_NQR_line_MHz": 10.3}, "Mn": {"Vzz_1e21_V_per_m2": -4.07, "asymmetry": 0.51, "Vzz_axis": "towards a neighbouring C", "isotope": "55Mn", "quadrupole_coupling_size_MHz": 32.4, "highest_NQR_line_MHz": 9.3}, "C1": {"Vzz_1e21_V_per_m2": -1.32, "asymmetry": 0.35}, "C2": {"Vzz_1e21_V_per_m2": 1.52, "asymmetry": 0.46}}}, "ground_state": {"method": "r²SCAN", "program": "dft", "energy_above_hull_meV_per_atom": 91, "magnetic_order": "antiferromagnetic"}, "notes_on_the_results": {"notes": ["By Löwdin's projections, Mn's d orbitals hold 5.69 electrons, and dxy + dx²−y² − (dxz + dyz)/2 − dz² is −0.16, with z along the axis of Vzz. These counts move charge from anions to cations, so they compare only between sites with like neighbours, and to about 0.03 electron. A positive imbalance makes Vzz more positive, but uneven p orbitals, which aren't counted, often outweigh it.", "At La, C1 and C2, a coarser mesh of k-points may change the gradient by up to a quarter, or by 0.04 × 10²¹ V/m² where it is small.", "The remaining notes are on the crystal's structure and ground state.", "The crystal's relaxation moved far from the starting structure.", "Another structure of this formula, one from Alexandria in space group C2/m too but with its atoms arranged differently, lies 7 meV per atom below the crystal."]}, "run_times": {"this_property": ["r²SCAN single point with electric field gradients, 2 runs (7 atoms, spin-polarised): 1.9 min (1,920 k-points) and 4.0 min (4,224 k-points) on 16 vCPUs (Intel Xeon).", "r²SCAN single point (7 atoms, 980 k-points, spin-polarised): 65 s on 16 vCPUs (AMD EPYC).", "Together these used 1.8 vCPU-hours."]}}